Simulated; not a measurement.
{"formula": "Cu3Sb(PO4)4", "space_group": "Pm", "property": "altermagnetism and spin splitting", "method": {"name": "r²SCAN", "program": "dft", "known_error": "Its classing of a given order agreed with a second analysis for all 137 antiferromagnets in our tests, so it is as sure as the calculated order and structure."}, "notes": ["The values leave out spin–orbit coupling.", "The remaining notes are on the crystal's structure and ground state.", "r²SCAN can choose the wrong magnetic order, or give one to a crystal that really has none."], "caution": "The crystal's structure or ground state is in some doubt; see the notes after the results.", "values": {"is_altermagnet": false, "largest_spin_moment_within_a_sphere_μB": 0.95}, "structure": {"cell": {"a": 4.796, "b": 5.853, "c": 9.66, "beta": 91.62}, "sites": [["Cu", "1a", 0, 0, 0], ["Cu", "1a", 0.3223, 0, 0.518], ["Cu", "1b", 0.5251, 0.5, 0.9532], ["Sb", "1b", 0.8661, 0.5, 0.4404], ["P", "1a", 0.5413, 0, 0.822], ["P", "1a", 0.8269, 0, 0.3087], ["P", "1b", 0.0574, 0.5, 0.1279], ["P", "1b", 0.3059, 0.5, 0.6389], ["O", "1a", 0.1341, 0, 0.3453], ["O", "1a", 0.2289, 0, 0.8425], ["O", "1a", 0.5814, 0, 0.6646], ["O", "1a", 0.7576, 0, 0.1576], ["O", "1b", 0.1279, 0.5, 0.2923], ["O", "1b", 0.2814, 0.5, 0.7908], ["O", "1b", 0.6129, 0.5, 0.5963], ["O", "1b", 0.7414, 0.5, 0.1198], ["O", "2c", 0.1991, 0.2909, 0.066], ["O", "2c", 0.1379, 0.3029, 0.5615], ["O", "2c", 0.702, 0.2035, 0.8915], ["O", "2c", 0.6792, 0.2114, 0.3831]], "relaxed_in": "r²SCAN", "starting_structure": "a calculated one from the Materials Project"}, "ground_state": {"method": "r²SCAN", "program": "dft", "energy_above_hull_meV_per_atom": 81, "magnetic_order": "antiferromagnetic"}, "notes_on_the_results": {"notes": ["In the calculated order, spins are opposed in half of the Cu1–Cu3 pairs at 3.73 Å and in half at 3.90 Å. An element's sites are numbered as they come in the structure. The real crystal's pattern can be another.", "It isn't an altermagnet, since a translation takes one spin's atoms to the other's, which makes the two spins' bands the same at every k-point. None of the orders that were searched is one.", "The remaining notes are on the crystal's structure and ground state.", "In its magnetic order, a distortion strains the crystal by up to 0.4% and shifts atoms by up to 0.06 Å, which is averaged out in the structure that is given.", "The ground state's band edges weren't searched for again with spin–orbit coupling, so its gap with that may be too wide.", "Without a U, the gap in r²SCAN of a compound with moments on an open d shell can be several times too narrow."]}}